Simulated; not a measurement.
{"formula": "Co3O4", "space_group": "Fd-3m", "property": "the electronic and static permittivities, Born charges and optical vibrations at Γ", "method": {"name": "the dielectric response, starting from the crystal as relaxed in HSE06+D3", "program": "our DFT code", "run_in": "HSE06+D3", "as_run": ["Our DFT code calculated the response to a field and the vibrations at Γ by perturbation theory in HSE06+D3, for the relaxed crystal, in its magnetic order and averaged over that order's domains. The force constants come from a coarser k-mesh than usual, on which soft polar vibrations come out too soft."], "by_quantity": ["birefringence: HSE06+D3, of the electrons alone, at long wavelengths; in size", "refractive index: HSE06+D3, of the electrons alone, at long wavelengths"], "in_general": "Perturbation theory gives the electronic permittivity and, except in most magnets, the Born charges. Where it can't take the ground state's functional, another stands in. Harmonic vibrations give the ions' part. Against measurements, r²SCAN's electronic permittivity was typically 5% off (HSE06's 2%), at worst 31% high or 66% low, and the top frequency 3%. Across 120 crystals, r²SCAN's static permittivity was typically 4% off below 20, and 21% above. Our DFT code gives the electrons' response and force constants. A repeat uses VASP. Our own scripts take slopes where runs give only forces or Berry phases, impose symmetry and sum rules, find the modes, and apply Gonze and Lee's formulas."}, "notes": ["Our DFT code calculated the response to a field and the vibrations at Γ by perturbation theory in HSE06+D3, for the relaxed crystal, in its magnetic order and averaged over that order's domains. The force constants come from a coarser k-mesh than usual, on which soft polar vibrations come out too soft."], "caution": "Some of these results are doubtful; see the notes after them.", "values": {"electronic_permittivity": 5.85, "static_permittivity": 9.0, "refractive_index": 2.418, "birefringence": 0, "lowest_optical_vibration_at_Γ_in_cm⁻¹": 209, "highest_vibration_at_Γ_without_the_longitudinal_shift_in_cm⁻¹": 756, "highest_vibration_at_Γ_with_the_longitudinal_shift_in_cm⁻¹": 760}, "structure": {"origin_choice": 2, "cell": {"a": 8.008}, "sites": [["Co", "8a", 0.125, 0.125, 0.125], ["Co", "16d", 0.5, 0.5, 0.5], ["O", "32e", 0.2642, 0.2642, 0.2642]], "relaxed_in": "HSE06+D3", "starting_structure": "a measured one from the Crystallography Open Database"}, "notes_on_the_results": {"notes": ["Electronic permittivity ε∞, with the ions held: 5.85. Well below the gap and above the vibrations, the mean gives a refractive index of 2.418.", "Born charges in e, as means over directions: Co1 +2.33, Co2 +2.58 (principal values +1.96, +1.96 and +3.84), O −1.87.", "Static permittivity, with the ions free and the cell held: 8.95. Of the 3.11 that the ions add to the mean, 1.77 comes from the vibration at 589 cm⁻¹ (kinetic energy 71% O and 29% Co), 0.62 from that at 231 cm⁻¹ (88% Co and 12% O) and 0.52 from that at 703 cm⁻¹ (84% O and 16% Co). The polar vibrations' mean frequency, weighted by what each adds and taken over inverse squares, is 405 cm⁻¹.", "Optical vibrations at Γ, without the longitudinal shift, in cm⁻¹: 209 (×3), 231* (×3), 254 (×3), 386 (×2), 417* (×3), 496 (×3), 502, 531 (×2), 551 (×2), 554 (×3), 571 (×3), 589* (×3), 669 (×3), 703* (×3), 727, 756. Those marked * are infrared-active. The lowest one's kinetic energy is 93% Co, and the highest one's 100% O. With the field that a long polar wave brings, the highest frequency in any direction is 760 cm⁻¹, and that vibration's kinetic energy is 76% O and 24% Co."], "on_the_method": {"caveats": ["D3's coefficients change steeply with this crystal's size, which may have given it a false cell, energy, modulus or magnetic order."]}}, "run_times": {"this_calculation": ["Our DFT code, HSE06+D3 DFPT Γ-point phonons with their ground state (28 atoms, 16 k-points, spin-polarised): 1.8 h on 32 vCPUs (Intel Xeon).", "Our DFT code, HSE06 single point (28 atoms, 32 k-points, spin-polarised): 3.2 min on 16 vCPUs (AMD EPYC).", "Our DFT code, HSE06 DFPT permittivity and Born charges with their ground state (28 atoms, 32 k-points, spin-polarised): 9.3 min on 32 vCPUs (AMD EPYC).", "Together these used 63 vCPU-hours."]}}